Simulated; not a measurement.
{"formula": "ScMg2Rh2", "space_group": "Cmmm", "property": "electric field gradients and quadrupole couplings", "method": {"name": "r²SCAN", "program": "dft", "known_error": "In our tests on 74 crystals, 83 quadrupole couplings of various elements lay typically 10% from the measured ones, and within 25% four times in five, though small ones can be far off."}, "notes": ["The gradients are for atoms at rest. Vzz is the tensor's principal value of largest size. A coupling is the size of eQVzz/h, for the isotope's tabulated quadrupole moment Q (Stone, IAEA, INDC(NDS)-0833, 2021)."], "caution": "Some of these results are doubtful; see the notes after them.", "structure": {"cell": {"a": 3.164, "b": 18.113, "c": 3.129}, "sites": [["Sc", "2a", 0, 0, 0], ["Mg", "4i", 0, 0.1718, 0], ["Rh", "4j", 0, 0.4113, 0.5]], "relaxed_in": "r²SCAN", "starting_structure": "a calculated one from the Alexandria database"}, "values": {"sites": {"Sc": {"Vzz_1e21_V_per_m2": -1.13, "asymmetry": 0.37, "Vzz_axis": "along b", "isotope": "45Sc", "quadrupole_coupling_size_MHz": 6.03, "highest_NQR_line_MHz": 1.27}, "Mg": {"Vzz_1e21_V_per_m2": 0.9, "asymmetry": 0.56, "isotope": "25Mg", "quadrupole_coupling_size_MHz": 4.31, "highest_NQR_line_MHz": 1.23}, "Rh": {"Vzz_1e21_V_per_m2": 4.96, "asymmetry": 0.31}}}, "ground_state": {"method": "r²SCAN", "program": "dft", "energy_above_hull_meV_per_atom": 72, "magnetic_order": "none"}, "notes_on_the_results": {"notes": ["At Mg and Rh, a coarser mesh of k-points may change the gradient by up to a quarter, or by 0.04 × 10²¹ V/m² where it is small."]}, "run_times": {"this_property": ["r²SCAN single point with electric field gradients (5 atoms, 4,680 k-points): 13 s on 16 vCPUs (AMD EPYC).", "r²SCAN single point with electric field gradients (5 atoms, 2,080 k-points): 23 s on 4 vCPUs (AMD EPYC).", "Together these used 5.0 vCPU-minutes."]}}